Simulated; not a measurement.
{"formula": "Li5PuSe4", "space_group": "Immm", "property": "effective masses", "method": {"name": "r²SCAN without spin–orbit coupling or phonons, as the bare bands' conductivity masses, averaged over each edge's carriers at 300 K", "program": "The DFT code and BoltzTraP2 26.3.1"}, "notes": ["A carrier's mass is the harmonic mean over directions.", "The distance to the next band is the least at one k-point, among the states within 0.1 eV of the edge.", "The moments are held in their order, which a real crystal may have lost at 300 K. Another order, even of nearly the same energy, can halve or double a heavy mass.", "Values are capped at 50 mₑ. A heavier mass is only rough, and the interpolation's noise can make it far too light.", "In reality an actinide's 5f bands are much changed by spin–orbit coupling and by correlation, which are left out, so the figures for any edge that is made of them are only a rough guide.", "The remaining notes are on the crystal's structure and ground state.", "A partly filled 5f shell has several states in r²SCAN, and a calculation can end in one that is up to 0.1 eV per atom above the lowest, with another gap and another ranking of the magnetic orders.", "r²SCAN puts the filled 5f levels of plutonium too high and the empty ones too low, so the real gap may be much wider than r²SCAN's.", "With spin–orbit coupling a gap in r²SCAN is usually too narrow, so it needn't be nearer the real one than the gap without.", "r²SCAN can choose the wrong magnetic order, or give one to a crystal that really has none."], "caution": "Some of these results are doubtful; see the notes after them.", "values": {"electron_mass_mₑ": 8.2, "electron_masses_by_direction_mₑ": {"along b": 3.9, "along a": 10, "along c": "over 50"}, "electron_density_of_states_mass_mₑ": 12, "effective_density_of_conduction_states_at_300_K_per_cm3": 1.1e+21, "distance_to_the_next_conduction_band_of_its_spin_eV": 0.0, "hole_mass_mₑ": "over 50", "hole_masses_by_direction_mₑ": {"along a": "over 50", "along b": "over 50", "along c": "over 50"}, "hole_density_of_states_mass_mₑ": 26, "effective_density_of_valence_states_at_300_K_per_cm3": 3.4e+21, "distance_to_the_next_valence_band_of_its_spin_eV": 0.03}, "structure": {"cell": {"a": 4.162, "b": 7.476, "c": 14.02}, "sites": [["Li", "2a", 0, 0, 0], ["Li", "8l", 0, 0.2078, 0.3201], ["Pu", "2d", 0.5, 0, 0.5], ["Se", "4h", 0, 0.2675, 0.5], ["Se", "4j", 0.5, 0, 0.2872]], "relaxed_in": "r²SCAN", "starting_structure": "a calculated one from the Alexandria database"}, "ground_state": {"method": "r²SCAN", "program": "dft", "energy_above_hull_meV_per_atom": 39, "magnetic_order": "antiferromagnetic"}, "notes_on_the_results": {"notes": ["Electrons: 3.89 mₑ along b, 10.3 along a and 99 along c, with a harmonic mean of 8.25. Their density-of-states mass, with all bands and valleys, is 12.2 mₑ. At the edge's own wavevector, the next band of its spin lies 0.12 eV higher. Among the states within 0.1 eV of the edge, that vertical distance falls to zero.", "Holes: 150 mₑ along a, 330 along b and 490 along c, with a harmonic mean of 260. Their density-of-states mass, with all bands and valleys, is 26.4 mₑ. At the edge's own wavevector, the next band of its spin lies 0.08 eV lower. Among the states within 0.1 eV of the edge, that vertical distance falls to about 0.03 eV.", "The gap of these bands, 1.04 eV, is well under HSE06's, 2.84, so their edges may be other states than the real ones, or have other shapes.", "The magnetic cell is twice as large as the crystal's primitive cell. That folds the bands, so the next band can be the same one, brought from another wavevector.", "The remaining notes are on the crystal's structure and ground state.", "The ground state's moments on plutonium are the spins alone, without the orbital moments that spin–orbit coupling brings. The real moments on plutonium, and their order, may be quite different, or they may vanish."], "on_the_method": {"known_error": "We have no test on magnets or on bands as narrow as its electrons' and holes', whose masses depend strongly on the functional, and whose real carriers often hop as small polarons."}}, "run_times": {"this_property": ["r²SCAN single point with band energies, 5 runs (20 atoms, 96 k-points, spin-polarised): from 51 s (bands at 39 k-points) to 4.0 min (bands at 320 k-points) on 16 vCPUs (Intel Xeon), summing to 11 min.", "BoltzTraP2, band interpolation and Boltzmann transport (20 atoms, 12 bands, 507 irreducible k-points): 6 s on 4 vCPUs (AMD EPYC).", "Together these used 3.0 vCPU-hours."]}}